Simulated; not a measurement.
{"formula": "Ba2CuUO6", "space_group": "I4/mmm", "property": "relaxed structure and formation energy", "method": {"name": "r²SCAN+U (U = 3 eV on Cu)", "program": "dft", "known_error": "On oxides, oxysalts and halides of mono- and divalent Cu in our tests, each left out of the fit of its elements' energies, it missed measured formation enthalpies by 0.02 eV per atom on average."}, "notes": ["A learned potential took the relaxation's first steps, and DFT finished it. No distortion of lower symmetry was looked for, except any that an order of spins or orbitals brings, so the crystal may be unstable against one.", "The values with spin–orbit coupling rest on a further run, with no atom moved and the spins started along c. All the others leave it out. With Pa to Cm we haven't tested the coupling's effect on the formation energy against measurement, and it can differ much between functionals and between programs.", "The hull is built from a list of measured and predicted phases of these elements, in the same method. Most of those were relaxed by a learned potential and then loosely by DFT, which in a few left the potential's cell as it was.", "The energies of the metals with a U, and of O₂, F₂ and Cl₂, each have a shift that is fitted to measured formation enthalpies.", "A label such as O1 counts that element's sites, in the structure's order.", "The formation energy is relative to bcc Ba, Cu's fitted energy, α-U and O₂'s fitted energy.", "Uranium has no stable isotope, so this crystal is radioactive.", "Its gap is called direct or indirect in the zone of the magnetic cell, which is twice as large as the crystal's primitive cell and folds its bands.", "In our tests on ten oxides and oxychlorides of divalent Cu, the gap in r²SCAN with a U missed measured ones by 0.4 eV on average, and was from 1.0 too narrow to 0.4 too wide.", "With spin–orbit coupling a gap in r²SCAN+U is usually too narrow, so it needn't be nearer the real one than the gap without.", "r²SCAN+U can choose the wrong magnetic order, or give one to a crystal that really has none."], "caution": "Some of these results are doubtful; see the notes after them.", "values": {"formation_energy_eV_per_atom": -2.919, "energy_above_hull_meV_per_atom": 16, "band_gap_eV": 1.62, "gap_is_direct": true, "least_direct_gap_eV": 1.62, "density_g_per_cm3": 7.5, "volume_Å3_per_atom": 14.88, "magnetic_order": "antiferromagnetic", "kind_of_order_is_decided_in_this_method": true, "net_moment_μB_per_formula_unit": 0.0, "formation_energy_with_spin_orbit_eV_per_atom": -2.947, "band_gap_with_spin_orbit_eV": 1.42, "dimensions_of_bonding": 3, "is_polar": false, "nearest_neighbours_Å": {"Cu–O": 1.99, "U–O": 2.02, "Ba–O": 2.9}, "neighbours": {"Ba": "12 O (4 at 2.90 and 8 at 3.02 Å) [BaO₁₂ cuboctahedron]", "Cu": "6 O (4 at 1.99 and 2 at 2.42 Å) [CuO₆ octahedron, uneven bonds]", "U": "6 O (2 at 2.02 and 4 at 2.10 Å) [UO₆ octahedron]", "O1": "1 U at 2.02 Å, 1 Cu at 2.42 Å and 4 Ba at 2.90 Å", "O2": "1 Cu at 1.99 Å, 1 U at 2.10 Å and 4 Ba at 3.02 Å"}, "shortest_distances_of_other_pairs_Å": {"Ba–Cu": 3.65, "Ba–U": 3.65}, "lowest_mixture_of_other_formulas": [{"formula": "Ba2UO5", "space_group": "C2/c", "share_of_atoms": 0.8, "formation_energy_eV_per_atom": -3.466, "structure_is_from": "Alexandria"}, {"formula": "CuO", "space_group": "C2/c", "share_of_atoms": 0.2, "formation_energy_eV_per_atom": -0.813, "structure_is_from": "the Materials Project"}], "energy_above_that_mixture_meV_per_atom": 16}, "structure": {"cell": {"a": 5.784, "c": 8.894}, "sites": [["Ba", "4d", 0, 0.5, 0.25], ["Cu", "2a", 0, 0, 0], ["U", "2b", 0, 0, 0.5], ["O", "4e", 0, 0, 0.2724], ["O", "8h", 0.2431, 0.2431, 0]], "relaxed_in": "r²SCAN+U (U = 3 eV on Cu)", "before_relaxation": {"source": "a calculated one from the Materials Project", "space_group": "I4/mmm", "cell": {"a": 5.808, "c": 9.132}, "sites": [["Ba", "4d", 0, 0.5, 0.25], ["Cu", "2a", 0, 0, 0], ["U", "2b", 0, 0, 0.5], ["O", "4e", 0, 0, 0.2762], ["O", "8h", 0.243, 0.243, 0]]}}, "notes_on_the_results": {"notes": ["Through its 12 O, Ba shares faces with 6 Ba, 4 Cu and 4 U, and corners with 12 Ba. Through its 6 O, Cu shares faces with 8 Ba, and corners with 6 U. Through its 6 O, U shares faces with 8 Ba, and corners with 6 Cu.", "Another structure of this formula, one from the Materials Project in space group I4/m, lies 1 meV per atom below the crystal, which counts as a tie, and has nearly the same volume.", "The relaxed crystal is itself among the listed phases, one from the Materials Project, and the Materials Project or the COD lists a sample in its space group.", "Occupations of the d shells' natural orbitals, out of 1 for each spin, with U = 3 eV on Cu: Cu, majority 1.00 × 2, 0.99 × 2, 0.98 and minority 1.00 × 2, 0.99, 0.98, 0.35.", "The electrons with a U may settle in several states, and this is the lowest that a search found in this cell."]}, "run_times": {"relaxation_and_ground_state": ["The learned potential PET-OMat, first guess at the structure, which DFT may not use (10 atoms): 8 s on 4 vCPUs (Intel Xeon).", "r²SCAN+U single point, 12 runs: from 7 s (10 atoms, 75 k-points, light settings) to 47 s (10 atoms, 432 k-points, spin-polarised) on 4 vCPUs (AMD EPYC), summing to 4.7 min.", "r²SCAN+U single point (20 atoms, 216 k-points, spin-polarised): 39 s on 16 vCPUs (AMD EPYC).", "r²SCAN+U search for the lowest filling of the orbitals, 2 runs (spin-polarised, light settings): 14 s (10 atoms, 16 k-points) and 17 s (20 atoms, 8 k-points) on 4 vCPUs (AMD EPYC).", "r²SCAN+U relaxation (10 atoms, 75 k-points, spin-polarised, 7 steps): 65 s on 4 vCPUs (AMD EPYC).", "r²SCAN+U single point with band energies, 4 runs (20 atoms, spin-polarised): from 31 s (32 k-points, bands at 13 k-points) to 43 s (216 k-points, bands at 43 k-points) on 16 vCPUs (AMD EPYC), summing to 2.6 min.", "r²SCAN+U+SOC single point with band energies, 2 runs (20 atoms, 32 k-points): 1.7 min (bands at 13 k-points) and 7.6 min (with a search for the band edges over many further k-points) on 16 vCPUs (AMD EPYC).", "Together these used 3.8 vCPU-hours."]}}